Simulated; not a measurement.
{"material": "amorphous SiO₂/largely crystalline HfO₂ with an oxide layer of 75% Gd and 25% Sr", "family": "dipole layers between amorphous silica and largely crystalline hafnia", "design": {"dopant": "Sr", "codopant": "Gd", "share": 75}, "added_cations_1e14_per_cm2": {"Gd": 5.44, "Sr": 1.81}, "method": "Learned potentials made this structure. NEP89 quenched the two films, and PET-MAD relaxed them, and then, with every mass set to 25 u, melted the middle of the stack at 5000 K, held it at 3200 K for 4.5 ps, cooled it to 1400 K in 9 ps and then to 100 K, and relaxed it. r²SCAN in VASP at 420 eV (PAW, Γ point, dipole correction) then relaxed it for up to 12 steps, towards 0.12 eV/Å. Atoms tagged 0 stayed where the potentials put them, and those tagged 2 moved as one body. A threshold shift is the vacuum step of a blank, which is the same stack with a layer of HfO₂, less this stack's. The learned potential is poor for open 4f shells, so it melted Y in place of Gd, and only the DFT relaxation tells the two apart. There Gd is trivalent, with its 4f electrons held in the core, so their levels are left out of the gap. Our DFT code has no PAW file of Eu, Gd or Yb with 4f in the core, so VASP calculated these cells. The undoped ones are our DFT code's.", "check_against_measurements": "This method missed its check: for six elements, differences between mean shifts were 0.32 V off, where 0.25 was allowed and predicting no change gives 0.44. That supports a large change's direction, and not its size. The other quantities are unchecked. Measured with Gd alone, in other stacks: about −0.35 V from a cap of unknown dose, though +0.11 V without the gate's silicon overlayer (Caraveo-Frescas et al., Applied Physics Letters, 2012). Measured with Sr alone, in other stacks: the most negative of five caps of unknown dose (Kirsch et al., Applied Physics Letters, 2008), whose shifts were 0.25 to 0.6 V in size (Sivasubramani et al., VLSI Symposium 2007).", "limits": "There is no silicon channel, gate metal or fixed charge, and the layer was put at the interface by hand. The potentials have no explicit long-range electrostatics. PET-MAD's energies favour large dipoles more than r²SCAN's do, so it probably exaggerates differences between layers. The slab's free faces can set its gap. The melt's height is fixed by an assumed volume for each oxide, which the added thickness mostly repeats.", "note": "This is one small glass. Its step scatters from glass to glass by 0.6 to 1.2 V, depending on the layer, so only the mean of many is a prediction. A state's shares are of its weight inside VASP's PAW spheres, and another division would give other shares.", "zero_of_the_shifts": "The blank only adds HfO₂ to HfO₂, which should shift nothing, yet its vacuum step lies 0.26 ± 0.05 V from that of the stack with no layer, for an unknown cause. So the zero of these shifts is unsure by about that much, and those from the blank were mostly more negative than the measured ones.", "threshold_shift_of_all_cells_V": {"mean": -0.618, "standard_error": 0.074, "cells": 128, "mean_from_the_stack_with_no_layer": -0.353}, "r2SCAN": {"vacuum_step_hafnia_less_silica_eV": -0.442, "slab_gap_eV": 4.534, "highest_filled_state_shares": {"O": 0.95, "Si": 0.0, "Hf": 0.05, "Gd": 0.0, "Sr": 0.0}, "lowest_empty_state_shares": {"O": 0.13, "Si": 0.0, "Hf": 0.83, "Gd": 0.04, "Sr": 0.0}, "threshold_shift_V": -1.26, "largest_force_left_eV_per_angstrom": 0.095, "dopants": {"Gd": {"effective_coordination_number": 5.34, "oxygen_bond_angstrom": 2.301, "share_of_its_oxygens_on_Si": 0.32, "share_of_its_oxygens_on_Hf": 0.75}, "Sr": {"effective_coordination_number": 5.87, "oxygen_bond_angstrom": 2.552, "share_of_its_oxygens_on_Si": 0.31, "share_of_its_oxygens_on_Hf": 0.69}}, "Si_O_Si_bridges": 43, "oxygens_on_one_Si": 10, "O_O_bonds": 0}, "structure_from_the_learned_potentials": {"cell_angstrom": [10.5, 10.5, 29.0], "elements": "O O O O O Si Si Si Si O Si Si O O O O O O O O Si Si O O Si Si O O O O Si O O Si Si O O Si O O Si Si Si Si O Si O O O O O O Si Si O O O Si O O O O O Si O O O O O Si O O Hf O Hf Hf Hf Hf O O O O O O O O O O O Hf O O O O O O O O O O O O O O Hf Hf Hf O O O O O Hf Hf Hf O O O O O Hf Hf Hf Hf Hf Hf O Hf O Hf Hf O O O O O Hf Hf O O Hf O O O Gd O O O O O Sr Gd O O O Sr O Gd Gd O Gd Gd O", "tags": "0110100111100100111001010110001111000011111110111000011100000000001110012211112111212112212221211212122112122121212112121221222211221111212221121111111111111111111", "positions_angstrom": [[1.5, 6.109, 8.602], [9.022, 3.477, 10.197], [0.175, 1.377, 11.324], [9.453, 1.032, 5.275], [0.106, 7.562, 12.928], [4.208, 8.184, 6.28], [9.647, 2.476, 6.07], [0.425, 7.322, 14.557], [0.162, 8.582, 11.676], [4.012, 9.662, 10.904], [7.619, 4.012, 9.542], [3.072, 6.487, 8.468], [7.533, 4.379, 7.971], [10.407, 4.447, 12.325], [8.498, 3.562, 5.656], [2.8, 2.696, 7.594], [2.38, 1.401, 9.96], [1.194, 3.584, 10.351], [3.439, 9.909, 13.559], [9.347, 2.106, 7.633], [7.524, 4.675, 6.385], [10.302, 4.338, 10.718], [7.769, 8.031, 7.713], [3.261, 5.075, 12.167], [6.704, 9.218, 7.743], [0.13, 6.846, 8.998], [7.787, 9.859, 14.798], [3.265, 4.152, 5.51], [8.193, 6.123, 6.0], [9.105, 8.671, 5.473], [1.558, 2.182, 11.123], [6.991, 4.316, 12.753], [8.733, 0.678, 9.773], [7.513, 1.392, 10.619], [9.963, 10.041, 5.786], [0.976, 9.902, 5.267], [5.645, 8.907, 6.558], [2.952, 1.328, 8.458], [6.229, 0.389, 10.836], [2.184, 2.266, 12.62], [6.858, 5.658, 11.894], [3.075, 9.236, 12.151], [9.644, 0.734, 12.353], [3.904, 6.372, 11.555], [9.929, 5.684, 9.867], [2.338, 2.895, 6.037], [7.956, 6.665, 12.564], [3.6, 6.669, 9.992], [7.065, 5.308, 10.301], [3.351, 7.867, 7.633], [0.69, 3.065, 5.905], [9.98, 10.101, 7.408], [4.397, 5.188, 6.148], [5.065, 10.283, 9.857], [5.85, 9.076, 9.123], [5.49, 6.554, 11.829], [5.934, 4.643, 5.945], [2.359, 10.478, 5.882], [3.961, 5.355, 7.716], [3.424, 9.337, 5.46], [2.252, 0.192, 7.514], [2.692, 1.472, 5.287], [4.458, 0.77, 8.722], [8.807, 7.499, 6.606], [10.143, 7.243, 7.47], [4.354, 6.725, 5.533], [0.158, 8.052, 10.121], [9.431, 9.633, 11.95], [6.793, 2.632, 9.868], [9.003, 0.622, 8.19], [7.481, 0.161, 7.76], [1.521, 9.478, 11.793], [3.915, 5.04, 23.304], [5.065, 3.289, 23.729], [7.715, 8.426, 19.463], [3.69, 2.535, 16.76], [7.405, 5.144, 19.49], [8.666, 0.893, 15.579], [10.315, 3.299, 23.733], [1.53, 10.334, 20.107], [6.176, 5.338, 17.832], [10.402, 0.562, 16.464], [2.623, 3.297, 23.68], [4.579, 1.82, 18.487], [5.385, 5.04, 21.915], [8.27, 3.72, 18.162], [6.506, 6.864, 20.133], [5.384, 8.542, 21.913], [10.311, 10.298, 23.728], [3.005, 1.368, 19.661], [7.869, 10.296, 23.679], [7.911, 8.546, 21.721], [5.386, 1.544, 21.91], [1.825, 3.204, 20.073], [2.62, 10.294, 23.676], [8.721, 6.569, 18.951], [0.531, 5.689, 14.649], [2.664, 1.549, 21.721], [1.918, 1.474, 18.012], [2.662, 8.548, 21.716], [9.756, 7.677, 15.664], [5.062, 10.293, 23.726], [5.06, 6.791, 23.728], [7.677, 5.568, 15.584], [3.809, 7.952, 14.904], [1.25, 10.299, 22.203], [0.36, 10.496, 18.387], [7.913, 5.045, 21.724], [10.311, 6.795, 23.729], [6.876, 8.612, 17.663], [7.868, 6.799, 23.679], [3.646, 6.009, 15.357], [6.504, 3.293, 22.204], [7.713, 1.669, 19.286], [1.253, 3.299, 22.205], [6.906, 10.354, 19.874], [3.626, 6.666, 19.04], [7.915, 1.548, 21.722], [6.725, 3.272, 20.115], [7.872, 3.296, 23.68], [2.225, 5.092, 19.482], [3.913, 8.542, 23.302], [9.163, 8.546, 23.307], [4.373, 5.997, 17.269], [6.499, 6.792, 22.204], [9.166, 5.045, 23.308], [2.619, 6.798, 23.672], [3.918, 1.542, 23.304], [1.314, 6.895, 20.105], [7.132, 3.903, 16.483], [6.501, 10.294, 22.203], [0.134, 8.548, 21.917], [3.798, 0.643, 16.049], [3.344, 4.352, 17.886], [4.303, 8.105, 16.827], [8.551, 2.944, 15.304], [9.167, 1.548, 23.308], [2.715, 8.434, 19.573], [0.136, 1.551, 21.917], [2.664, 5.042, 21.719], [1.248, 6.796, 22.2], [1.538, 8.773, 18.007], [3.99, 9.964, 19.366], [0.134, 5.047, 21.915], [1.951, 0.764, 14.616], [9.638, 1.45, 19.109], [2.125, 2.827, 15.407], [5.284, 3.404, 16.018], [0.822, 5.242, 18.121], [3.311, 7.644, 12.458], [0.13, 3.148, 17.394], [8.801, 4.854, 13.796], [1.723, 8.223, 14.902], [7.344, 1.211, 17.259], [10.121, 0.892, 13.883], [6.912, 8.933, 12.552], [5.718, 8.027, 14.412], [5.257, 10.22, 17.588], [7.463, 7.827, 15.71], [8.152, 1.39, 12.128], [2.013, 4.336, 13.685], [10.488, 7.187, 17.877], [9.49, 9.08, 18.781]]}, "structure_after_r2SCAN": {"cell_angstrom": [10.5, 10.5, 29.0], "elements": "O O O O O Si Si Si Si O Si Si O O O O O O O O Si Si O O Si Si O O O O Si O O Si Si O O Si O O Si Si Si Si O Si O O O O O O Si Si O O O Si O O O O O Si O O O O O Si O O Hf O Hf Hf Hf Hf O O O O O O O O O O O Hf O O O O O O O O O O O O O O Hf Hf Hf O O O O O Hf Hf Hf O O O O O Hf Hf Hf Hf Hf Hf O Hf O Hf Hf O O O O O Hf Hf O O Hf O O O Gd O O O O O Sr Gd O O O Sr O Gd Gd O Gd Gd O", "tags": "0110100111100100111001010110001111000011111110111000011100000000001110012211112111212112212221211212122112122121212112121221222211221111212221121111111111111111111", "positions_angstrom": [[1.5, 6.109, 8.602], [8.98, 3.568, 10.206], [0.136, 1.467, 11.241], [9.453, 1.032, 5.275], [0.092, 7.627, 12.762], [4.208, 8.184, 6.28], [9.647, 2.476, 6.07], [0.338, 7.485, 14.406], [0.136, 8.69, 11.557], [4.008, 9.656, 10.863], [7.578, 4.097, 9.552], [3.072, 6.487, 8.468], [7.533, 4.379, 7.971], [10.466, 4.508, 12.284], [8.498, 3.562, 5.656], [2.8, 2.696, 7.594], [2.377, 1.426, 9.951], [1.168, 3.625, 10.255], [3.395, 9.968, 13.477], [9.347, 2.106, 7.633], [7.524, 4.675, 6.385], [10.303, 4.391, 10.686], [7.769, 8.031, 7.713], [3.335, 5.078, 12.063], [6.704, 9.218, 7.743], [0.141, 6.879, 8.982], [7.64, 10.015, 14.644], [3.265, 4.152, 5.51], [8.193, 6.123, 6.0], [9.105, 8.671, 5.473], [1.541, 2.249, 11.077], [6.949, 4.443, 12.645], [8.681, 0.751, 9.758], [7.454, 1.48, 10.586], [9.963, 10.041, 5.786], [0.976, 9.902, 5.267], [5.645, 8.907, 6.558], [2.952, 1.328, 8.458], [6.196, 0.453, 10.799], [2.146, 2.344, 12.572], [6.825, 5.801, 11.817], [3.024, 9.286, 12.08], [9.591, 0.828, 12.256], [3.894, 6.438, 11.517], [9.928, 5.759, 9.881], [2.338, 2.895, 6.037], [7.93, 6.801, 12.475], [3.602, 6.736, 9.96], [7.026, 5.44, 10.223], [3.351, 7.867, 7.633], [0.69, 3.065, 5.905], [9.98, 10.101, 7.408], [4.397, 5.188, 6.148], [5.063, 10.284, 9.841], [5.87, 9.077, 9.132], [5.467, 6.706, 11.771], [5.934, 4.643, 5.945], [2.359, 10.478, 5.882], [3.961, 5.355, 7.716], [3.424, 9.337, 5.46], [2.252, 0.192, 7.514], [2.692, 1.472, 5.287], [4.458, 0.77, 8.722], [8.807, 7.499, 6.606], [10.143, 7.243, 7.47], [4.354, 6.725, 5.533], [0.153, 8.152, 10.014], [9.4, 9.727, 11.847], [6.733, 2.73, 9.867], [9.003, 0.622, 8.19], [7.481, 0.161, 7.76], [1.49, 9.59, 11.695], [3.76, 5.255, 23.041], [4.91, 3.504, 23.466], [7.619, 8.622, 19.262], [3.572, 2.71, 16.604], [7.282, 5.352, 19.265], [8.528, 1.042, 15.41], [10.16, 3.514, 23.47], [1.393, 10.528, 19.877], [6.055, 5.505, 17.622], [10.246, 0.721, 16.302], [2.468, 3.512, 23.417], [4.447, 2.041, 18.324], [5.231, 5.256, 21.652], [8.153, 3.898, 17.987], [6.379, 7.068, 19.887], [5.23, 8.757, 21.65], [10.157, 10.513, 23.465], [2.86, 1.548, 19.443], [7.715, 10.511, 23.416], [7.757, 8.761, 21.458], [5.232, 1.759, 21.647], [1.662, 3.402, 19.821], [2.466, 10.509, 23.413], [8.584, 6.773, 18.717], [0.472, 5.868, 14.597], [2.51, 1.764, 21.458], [1.799, 1.638, 17.79], [2.508, 8.763, 21.453], [9.606, 7.873, 15.413], [4.908, 10.508, 23.463], [4.905, 7.006, 23.465], [7.6, 5.67, 15.459], [3.7, 8.11, 14.767], [1.096, 10.514, 21.94], [0.224, 10.681, 18.192], [7.759, 5.26, 21.46], [10.156, 7.01, 23.466], [6.785, 8.813, 17.491], [7.714, 7.014, 23.416], [3.493, 6.158, 15.175], [6.349, 3.508, 21.94], [7.597, 1.894, 19.106], [1.099, 3.514, 21.942], [6.771, 10.566, 19.626], [3.477, 6.85, 18.804], [7.76, 1.763, 21.459], [6.574, 3.49, 19.88], [7.718, 3.511, 23.417], [2.086, 5.286, 19.259], [3.758, 8.757, 23.038], [9.009, 8.761, 23.044], [4.25, 6.136, 17.079], [6.345, 7.008, 21.941], [9.012, 5.26, 23.044], [2.464, 7.013, 23.409], [3.764, 1.757, 23.041], [1.181, 7.108, 19.851], [7.006, 4.014, 16.322], [6.347, 10.509, 21.94], [-0.02, 8.763, 21.654], [3.718, 0.833, 15.889], [3.212, 4.525, 17.696], [4.235, 8.233, 16.655], [8.443, 3.084, 15.14], [9.012, 1.763, 23.045], [2.584, 8.626, 19.329], [-0.018, 1.766, 21.654], [2.509, 5.258, 21.456], [1.094, 7.012, 21.937], [1.432, 8.997, 17.767], [3.837, 10.164, 19.162], [-0.02, 5.262, 21.652], [1.845, 0.87, 14.519], [9.504, 1.632, 18.902], [1.988, 2.975, 15.308], [5.14, 3.597, 15.836], [0.696, 5.414, 17.907], [3.195, 7.68, 12.388], [0.015, 3.318, 17.205], [8.784, 4.959, 13.716], [1.61, 8.419, 14.769], [7.208, 1.45, 17.061], [10.033, 0.994, 13.785], [6.864, 9.046, 12.448], [5.585, 8.135, 14.234], [5.187, 10.43, 17.43], [7.303, 7.929, 15.572], [8.102, 1.496, 12.081], [2.02, 4.514, 13.653], [10.381, 7.372, 17.625], [9.383, 9.266, 18.584]]}, "run_times": ["melt and quench of 2 cells with the learned potential PET-MAD, 64 runs (163 atoms): 2,127 to 6,183 s each on 4 vCPUs (AMD EPYC, Intel Xeon).", "r²SCAN relaxation in VASP, 128 runs (163 atoms): 764 to 6,133 s each on 16 vCPUs (AMD EPYC, Intel Xeon).", "HSE06 single point in VASP, 4 runs (163 atoms): 1,410 to 1,821 s each on 16 vCPUs (AMD EPYC, Intel Xeon)."]}